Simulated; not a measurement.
{"formula": "ZnO", "space_group": "R3m", "property": "Seebeck coefficient against doping and temperature", "of": {"carriers": "electrons"}, "method": {"name": "Boltzmann equation at a constant relaxation time, on HSE06's bands with spin–orbit coupling, as our own script fitted them to its levels and r²SCAN's", "program": "The DFT code and BoltzTraP2 26.3.1", "known_error": "In our only tests with gaps over 1 eV in r²SCAN, on three oxides and TiCoSb, whose gaps reach 2.2 eV, it fell short of all 14 measured coefficients, typically by a third."}, "notes": ["BoltzTraP2 interpolated the bands from 111 k-points that symmetry leaves distinct, and misses further points near the edges by about 1 meV.", "Each mass is that of one parabolic band with as many electrons and the same conductivity or Seebeck coefficient.", "The values without an axis are for grains of all orientations side by side.", "While one sign of carrier conducts, the coefficient depends on how the relaxation time changes with energy, and not on its length. The second set of values has scattering in proportion to the density of states, which in doped crystals missed measurements by more, nearly always falling short, and sometimes had the wrong sign.", "The highest power factor is sought among the dopings of 10¹⁷ to 10²¹ per cm³ that give the coefficient the carriers' own sign, and leave the Fermi level within 0.5 eV of the gap.", "Doping only moves the Fermi level in the static crystal's bands, which is crude at 10²¹ per cm³. Phonon drag and polarons are left out, and whether the crystal can be so doped or so heated isn't calculated.", "The remaining notes are on the crystal's structure and ground state.", "The gap of an oxide of Zn, Cd, In or tetravalent Sn in r²SCAN is often half the real one."], "caution": "Some of these results are doubtful; see the notes after them.", "values": {"net_doping_per_cm3": [1e+18, 1e+19, 1e+20, 1e+21], "seebeck_coefficient_microvolt_per_K": {"300 K": [-315, -137, -37, null], "600 K": [-405, -215, -72, null], "900 K": [-460, -266, -104, null]}, "seebeck_coefficient_with_scattering_by_density_of_states_microvolt_per_K": {"300 K": [-266, -99, -19, null], "600 K": [-354, -168, -41, null], "900 K": [-406, -215, -63, null]}, "seebeck_coefficient_by_axis_microvolt_per_K": {"a": {"300 K": [-315, -137, -37, null], "600 K": [-405, -215, -72, null], "900 K": [-460, -266, -104, null]}, "c": {"300 K": [-315, -137, -37, null], "600 K": [-405, -215, -72, null], "900 K": [-460, -266, -104, null]}}, "conductivity_over_relaxation_time_1e18_per_ohm_m_s": {"300 K": [0.11, 1.1, 9.5, null], "600 K": [0.11, 1.0, 9.4, null], "900 K": [0.1, 1.0, 9.2, null]}, "conductivity_over_relaxation_time_by_axis_1e18_per_ohm_m_s": {"a": {"300 K": [0.11, 1.1, 9.4, null], "600 K": [0.11, 1.0, 9.3, null], "900 K": [0.1, 1.0, 9.1, null]}, "c": {"300 K": [0.11, 1.1, 9.6, null], "600 K": [0.11, 1.1, 9.5, null], "900 K": [0.1, 1.0, 9.3, null]}}, "fermi_level_above_the_conduction_band_bottom_eV": {"300 K": [-0.03, 0.06, 0.29, null], "600 K": [-0.11, 0.02, 0.28, null], "900 K": [-0.22, -0.03, 0.27, null]}, "conductivity_mass_in_electron_masses": {"300 K": [0.26, 0.26, 0.3, null], "600 K": [0.27, 0.27, 0.3, null], "900 K": [0.28, 0.28, 0.31, null]}, "seebeck_mass_in_electron_masses": {"300 K": [0.25, 0.25, 0.27, null], "600 K": [0.25, 0.25, 0.27, null], "900 K": [0.26, 0.26, 0.27, null]}, "highest_power_factor_over_relaxation_time_1e10_W_per_m_K2_s": {"300 K": 2.0, "600 K": 5.6, "900 K": 10}, "doping_at_that_power_factor_per_cm3": {"300 K": 1e+19, "600 K": 3e+19, "900 K": 6e+19}, "seebeck_coefficient_at_that_power_factor_microvolt_per_K": {"300 K": -132, "600 K": -133, "900 K": -133}, "gap_of_these_bands_eV": 2.47}, "structure": {"cell": {"a": 3.229, "c": 23.531}, "sites": [["Zn", "3a", 0, 0, 0], ["Zn", "3a", 0, 0, 0.2221], ["Zn", "3a", 0, 0, 0.4444], ["O", "3a", 0, 0, 0.0839], ["O", "3a", 0, 0, 0.3062], ["O", "3a", 0, 0, 0.5283]], "relaxed_in": "r²SCAN", "starting_structure": "a calculated one from the Open Quantum Materials Database"}, "ground_state": {"method": "r²SCAN", "program": "dft", "energy_above_hull_meV_per_atom": 0, "magnetic_order": "none"}, "notes_on_the_results": {"notes": ["The bands are r²SCAN's, corrected by a fit to HSE06's own levels at 61 k-points. Near the edges the fit misses a point that is left out of it by about 3 meV, on average.", "The bands have a gap of 2.47 eV, against a gap of 1.18 eV in r²SCAN with spin–orbit coupling.", "Within 0.3 eV of their bottom, the conduction bands have minima at Γ (one valley).", "A null Seebeck coefficient at one doping is where the Fermi level would lie over 0.5 eV beyond the gap, which wasn't calculated."]}, "run_times": {"this_property": ["r²SCAN+SOC single point with band energies (6 atoms, 144 k-points, bands at 72 k-points): 6 s on 16 vCPUs (AMD EPYC).", "r²SCAN+SOC single point with band energies, 3 runs (6 atoms, 144 k-points): from 9 s (bands at 12 k-points) to 13 s (bands at 47 k-points) on 4 vCPUs (AMD EPYC), summing to 31 s.", "Gaussian-process model of a hybrid's correction to the bands, 3 runs: 2 s each on 4 vCPUs (AMD EPYC), summing to 6 s.", "HSE06+SOC single point with band energies, 2 runs (6 atoms, 100 k-points, light settings): 77 s (bands at 20 k-points) and 83 s (bands at 27 k-points) on 16 vCPUs (AMD EPYC).", "BoltzTraP2, band interpolation and Boltzmann transport (6 atoms, 16 bands, 111 irreducible k-points): 9 s on 4 vCPUs (AMD EPYC).", "BoltzTraP2, band interpolation and search for valleys (6 atoms, 16 bands, 111 irreducible k-points): 7 s on 4 vCPUs (AMD EPYC).", "Together these used 48 vCPU-minutes."]}}